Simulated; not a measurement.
{"formula": "W3MoSe4S4", "space_group": "P-6m2", "property": "infrared spectrum", "method": {"name": "r²SCAN+rVV10, from the harmonic vibrations at Γ and the Born charges, with the response to a field in r²SCAN", "program": "dft", "known_error": "In our tests of r²SCAN on 200 measured infrared and Raman lines of 41 crystals, half of the frequencies were within 1.6% and nine in ten within 7%, soft ones worst, but no intensity was compared with a measurement."}, "notes": ["By symmetry, the optical modes are 5A1′ + 5E″, seen in Raman spectra alone; 6A2″, seen in infrared spectra alone; and 6E′, seen in both Raman and infrared spectra.", "Only a few kinds of bond are examined in naming a mode's motion, so it may also stretch others.", "The lines are at their harmonic, transverse frequencies. Stability away from Γ wasn't calculated. Intensities are areas, averaged over directions and for a mole of the formula as it's written. A relative one has the largest as 100, and is null where symmetry forbids the line. Brackets give the direction of the field that is absorbed. Only the main shares of the kinetic energy are given.", "The values leave out spin–orbit coupling.", "The remaining notes are on the crystal's structure and ground state.", "With spin–orbit coupling a gap in r²SCAN+rVV10 is usually too narrow, so it needn't be nearer the real one than the gap without."], "caution": "Some of these results are doubtful; see the notes after them.", "structure": {"cell": {"a": 3.232, "c": 25.639}, "sites": [["W", "1a", 0, 0, 0], ["W", "2h", "1/3", "2/3", 0.2501], ["Mo", "1b", 0, 0, 0.5], ["Se", "2h", "1/3", "2/3", 0.0659], ["Se", "2h", "1/3", "2/3", 0.4344], ["S", "2g", 0, 0, 0.19], ["S", "2g", 0, 0, 0.3103]], "relaxed_in": "r²SCAN+rVV10", "starting_structure": "a calculated one from the Alexandria database"}, "values": {"infrared_active_lines": 12, "strongest_line_cm-1": 293, "its_intensity_km_per_mol": 94.7, "total_intensity_km_per_mol": 152, "highest_polar_longitudinal_frequency_cm-1": 429, "lines": [{"frequency_cm-1": 16, "symmetry": "E′ (⊥ c)", "relative_intensity": 0, "raman_active": true, "kinetic_energy": "Se 53%, W 30%, Mo 17%"}, {"frequency_cm-1": 18, "symmetry": "E″", "relative_intensity": null, "raman_active": true, "kinetic_energy": "W 74%, S 26%"}, {"frequency_cm-1": 24, "symmetry": "E′ (⊥ c)", "relative_intensity": 0, "raman_active": true, "kinetic_energy": "W 48%, Se 27%"}, {"frequency_cm-1": 28, "symmetry": "A2″ (∥ c)", "relative_intensity": 0, "raman_active": false, "kinetic_energy": "Se 52%, W 31%, Mo 17%"}, {"frequency_cm-1": 31, "symmetry": "A1′", "relative_intensity": null, "raman_active": true, "kinetic_energy": "W 75%, S 25%"}, {"frequency_cm-1": 42, "symmetry": "A2″ (∥ c)", "relative_intensity": 0, "raman_active": false, "kinetic_energy": "W 48%, Se 27%"}, {"frequency_cm-1": 172, "symmetry": "E″", "relative_intensity": null, "raman_active": true, "kinetic_energy": "Se 100%"}, {"frequency_cm-1": 177, "symmetry": "E″", "relative_intensity": null, "raman_active": true, "kinetic_energy": "Se 100%"}, {"frequency_cm-1": 247, "symmetry": "A1′", "relative_intensity": null, "raman_active": true, "kinetic_energy": "Se 100%", "motion": "stretches Mo–Se"}, {"frequency_cm-1": 252, "symmetry": "E′ (⊥ c)", "relative_intensity": 32, "raman_active": true, "kinetic_energy": "Se 54%, W 46%"}, {"frequency_cm-1": 255, "symmetry": "A1′", "relative_intensity": null, "raman_active": true, "kinetic_energy": "Se 100%"}, {"frequency_cm-1": 290, "symmetry": "E′ (⊥ c)", "relative_intensity": 0, "raman_active": true, "kinetic_energy": "S 100%", "motion": "stretches W–S"}, {"frequency_cm-1": 290, "symmetry": "E″", "relative_intensity": null, "raman_active": true, "kinetic_energy": "S 100%", "motion": "stretches W–S"}, {"frequency_cm-1": 293, "symmetry": "E′ (⊥ c)", "relative_intensity": 100, "raman_active": true, "kinetic_energy": "Mo 62%, Se 38%", "motion": "stretches Mo–Se"}, {"frequency_cm-1": 315, "symmetry": "A2″ (∥ c)", "relative_intensity": 3, "raman_active": false, "kinetic_energy": "Se 54%, W 46%"}, {"frequency_cm-1": 346, "symmetry": "E′ (⊥ c)", "relative_intensity": 12, "raman_active": true, "kinetic_energy": "S 74%, W 26%", "motion": "stretches W–S"}, {"frequency_cm-1": 346, "symmetry": "E″", "relative_intensity": null, "raman_active": true, "kinetic_energy": "S 74%, W 26%", "motion": "stretches W–S"}, {"frequency_cm-1": 361, "symmetry": "A2″ (∥ c)", "relative_intensity": 6, "raman_active": false, "kinetic_energy": "Mo 62%, Se 38%", "motion": "stretches Mo–Se"}, {"frequency_cm-1": 420, "symmetry": "A2″ (∥ c)", "relative_intensity": 0, "raman_active": false, "kinetic_energy": "S 100%", "motion": "stretches W–S"}, {"frequency_cm-1": 420, "symmetry": "A1′", "relative_intensity": null, "raman_active": true, "kinetic_energy": "S 100%", "motion": "stretches W–S"}, {"frequency_cm-1": 429, "symmetry": "A2″ (∥ c)", "relative_intensity": 8, "raman_active": false, "kinetic_energy": "S 75%, W 25%", "motion": "stretches W–S"}, {"frequency_cm-1": 429, "symmetry": "A1′", "relative_intensity": null, "raman_active": true, "kinetic_energy": "S 75%, W 25%", "motion": "stretches W–S"}]}, "ground_state": {"method": "r²SCAN+rVV10", "program": "dft", "energy_above_hull_meV_per_atom": 14, "magnetic_order": "none"}, "notes_on_the_results": {"notes": ["The Born charges, as means over directions and each element's atoms, are −0.57 for W, −1.33 for Mo, 0.56 for Se and 0.20 for S. A line's dipole needn't follow from the mean Born charges, since their principal values run from −1.15 to −0.36 for W, from −1.71 to −0.59 for Mo and from 0.23 to 0.85 for Se.", "The lowest vibration at Γ, at 16 cm⁻¹, is too near zero to tell whether the crystal would distort.", "The remaining notes are on the crystal's structure and ground state.", "The crystal's relaxation began in space group P3m1 with 12 atoms in the primitive cell, and ended within 0.03 Å of the higher symmetry of space group P-6m2.", "At its size, the gap in r²SCAN+rVV10 is typically 20 to 40% too narrow, by our tests, and can be under half the real one."]}, "run_times": {"this_property": ["r²SCAN+rVV10 finite-difference Γ-point phonons with their ground state (12 atoms, 200 k-points): 3.2 min on 16 vCPUs (Intel Xeon).", "r²SCAN DFPT permittivity and Born charges with their ground state (12 atoms, 200 k-points, further k-points of its own for the field's response): 44 s on 16 vCPUs (AMD EPYC).", "Together these used 63 vCPU-minutes."]}}